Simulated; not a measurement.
{"material": "AlN with Be on 8.33% of the cation sites and Si on 8.33% of the cation sites, stress-free", "series": ["AlN with 4 X on cation sites and 4 Si on cation sites, in a cell of 48 formula units, stress-free: the element X changes", "AlN with 4 Be on cation sites and 4 X on cation sites, in a cell of 48 formula units, stress-free: the element X changes", "AlN with n Be on cation sites and n Si on cation sites, in a cell of 48 formula units, stress-free: the number n changes"], "method": "Plane-wave PAW DFT in our DFT code, with static nuclei, in a neutral periodic cell of 48 formula units, Al40Be4Si4N48. Structures were searched with the learned potential PET-MAD, which also proposed the steps, and relaxed on r²SCAN+rVV10's forces at the k-point (¼, ¼, ¼). Values in r²SCAN, PBEsol and LDA are each relaxed again in that functional, on its own lattice, and HSE06's are single points on the r²SCAN+rVV10 structures. Energies, gaps and charges are taken on four k-points that include Γ, after a search for lower electronic states, which also tries spin in the main method, and in the others if the gap is narrow. A gap is between the last filled and the first empty level there, a defect's included. The smooth cutoff is centred at 570 eV, or 510 eV in HSE06. The cell's size and c/a are free, and it keeps its hexagonal shape. The cations are in one fixed quasi-random arrangement. Coordinations are Hoppe's effective ones, with their weighted bond lengths. The dopants' and vacancies' sites aren't searched again in the reversed state, so it can differ in energy. Uniform reversal is a climbing elastic band on which the columns of atoms along c are held in step. The atoms are otherwise free. A barrier is its top over the starting state. That top wasn't tested for a second unstable direction, so a lower way may lie beside it. The polarisation is half the charge that a reversal moves along c, by Berry phases. Those phases, and the images' and the reversed state's energies, are at (¼, ¼, ¼). The steepest slope is the field along c at which the band's own path would run downhill throughout. Nothing is relaxed in a field, so it only estimates the intrinsic coercive field. Real films switch by nuclei and moving walls, at lower fields. The free path holds no atoms, and its barrier depends on the cell's size. It was searched with PET-MAD, on which its way between the saddles rests. The other methods have only the saddle that is highest in the main one.", "known_errors": ["The checks against measurements give mean differences, for r²SCAN+rVV10 unless another method is named. Our marks were set beforehand. A value's is in brackets, and changes between compositions or stresses have to be within 50% of their size, with 80% going the right way.", "The polarisation, against the remanent one of AlScN, AlBN, AlYN, AlGdN, GaScN and ZnMgO films: 7% off on 15 values (mark 10%); the changes are 37% off; 6 of 6 go the right way. This met our marks.", "The steepest slope of a uniform reversal's energy against its polarisation, in stress-free cells, against alloy films' coercive fields: 4.0 times as large on 9 values (mark 50%). This missed our marks. In clamped AlScN it's 6 times. Films switch by nuclei and moving walls.", "That slope's relative changes, against those of coercive fields: the changes are 39% off; 12 of 14 go the right way. This met our marks.", "Barriers have no measured values. Other dopants weren't checked, nor the effects of vacancies.", "VASP's r²SCAN+rVV10 differs by 1% on 6 barriers (of 228 meV per formula unit on average).", "In undoped crystals, on 24 barriers (of 409 meV per formula unit on average), the differences from the RPA are 3% for r²SCAN+rVV10, 4% for r²SCAN, 8% for PBEsol, 4% for LDA and 2% for HSE06.", "The free path is searched twice, the second time harder, and the lower sound one is kept. ", "Our DFT code warns that the Berry phases' mesh is coarse, but 2×2×4 k-points changed 7 polarisations by 0.2% at most.", "Another quasi-random arrangement of the dopants changed 12 uniform barriers by 4% on average, and 19 meV per formula unit at most."], "starting_state": {"r²SCAN+rVV10": {"a_A": 3.071, "c_A": 4.922, "c_over_a": 1.603, "mean_u": 0.3818, "least_and_most_buckling_of_a_column_A": [0.52, 0.66], "volume_per_cation_site_A3": 20.1, "by_element": {"Al": {"coordination": 3.9, "bond_A": 1.88, "bader_charge_e": 2.5}, "Be": {"coordination": 4.0, "bond_A": 1.814, "bader_charge_e": 1.73}, "Si": {"coordination": 4.0, "bond_A": 1.772, "bader_charge_e": 3.15}, "N": {"coordination": 3.9, "bond_A": 1.863, "bader_charge_e": -2.49}}}, "gap_eV": {"r²SCAN+rVV10": 4.51, "HSE06": 5.28}}, "uniform_reversal": {"by the layered hexagonal structure": {"motion": "Each buckled layer flattens, and buckles the other way.", "barrier_meV_per_formula_unit": {"r²SCAN+rVV10": 241.5, "r²SCAN": 250.5, "PBEsol": 206.2, "LDA": 204.7, "HSE06": 238.1}, "polarisation_uC_per_cm2": {"r²SCAN+rVV10": 137.8, "r²SCAN": 137.5, "PBEsol": 136.7, "LDA": 138.9}, "steepest_slope_as_a_field_there_and_back_MV_per_cm": {"r²SCAN+rVV10": [30.5, 31.2], "r²SCAN": [31.2, 31.9], "PBEsol": [26.6, 27.0], "LDA": [27.0, 27.4]}, "reversed_state's_energy_meV_per_formula_unit": {"r²SCAN+rVV10": -2.1, "r²SCAN": -2.2, "PBEsol": -2.0, "LDA": -2.0}, "r²SCAN+rVV10": {"anions'_mean_travel_against_the_cations_A": 1.161, "effective_charge_of_an_anion_over_that_travel_e": -2.98, "images": {"charge_switched_uC_per_cm2": [0.0, 8.5, 19.9, 37.5, 64.1, 100.5, 145.6, 183.7, 215.3, 239.4, 256.1, 267.3, 275.6], "energy_meV_per_formula_unit": [0.0, 18.5, 61.5, 124.5, 190.6, 231.9, 241.8, 229.9, 186.0, 121.0, 59.2, 16.1, -2.1], "largest_force_left_eV_per_A": 0.06}}, "top": {"r²SCAN+rVV10": {"a_A": 3.236, "c_A": 4.168, "c_over_a": 1.288, "mean_u": 0.5061, "least_and_most_buckling_of_a_column_A": [-0.03, 0.01], "volume_per_cation_site_A3": 18.9, "by_element": {"Al": {"coordination": 4.5, "bond_A": 1.931, "bader_charge_e": 2.53}, "Be": {"coordination": 3.5, "bond_A": 1.814, "bader_charge_e": 1.75}, "Si": {"coordination": 4.4, "bond_A": 1.822, "bader_charge_e": 3.17}, "N": {"coordination": 4.4, "bond_A": 1.91, "bader_charge_e": -2.52}}}, "gap_eV": {"r²SCAN+rVV10": 3.74, "HSE06": 4.46}}}}, "lowest_free_path_found": {"search": "PET-MAD relaxed 10 paths, towards 1 reversed state. The one that was kept, by its r²SCAN+rVV10 top, began as the route by the layered hexagonal structure, taken by single columns. It has 18 high summits in PET-MAD, of which r²SCAN+rVV10 refined 1.", "barrier_meV_per_formula_unit": {"r²SCAN+rVV10": 77.8, "r²SCAN": 74.2, "PBEsol": 77.0, "LDA": 80.2, "HSE06": 75.1}, "r²SCAN+rVV10": {"barrier_eV_per_cell": 3.73, "barrier_over_the_lowest_uniform_one": 0.32, "columns_at_the_top": {"under a fifth of the way": 10, "on their way": 1, "over four fifths of the way": 13}}, "top": {"r²SCAN+rVV10": {"a_A": 3.078, "c_A": 4.996, "c_over_a": 1.623, "mean_u": 0.5165, "least_and_most_buckling_of_a_column_A": [-0.65, 0.67], "volume_per_cation_site_A3": 20.5, "by_element": {"Al": {"coordination": 3.9, "bond_A": 1.876, "bader_charge_e": 2.5}, "Be": {"coordination": 3.9, "bond_A": 1.81, "bader_charge_e": 1.73}, "Si": {"coordination": 4.0, "bond_A": 1.765, "bader_charge_e": 3.16}, "N": {"coordination": 3.9, "bond_A": 1.858, "bader_charge_e": -2.49}}}, "gap_eV": {"r²SCAN+rVV10": 4.19, "HSE06": 4.93}}}, "changes": {"from": "AlN, stress-free", "the barrier to uniform reversal by the layered hexagonal structure, in meV per formula unit": {"r²SCAN+rVV10": 15.3, "r²SCAN": 15.7, "PBEsol": 11.7, "LDA": 10.6, "HSE06": 14.5, "methods_agree_on_the_sign": "yes"}, "the barrier on the lowest free path found, in meV per formula unit": {"r²SCAN+rVV10": -17.2, "r²SCAN": -17.2, "PBEsol": -15.5, "LDA": -15.8, "HSE06": -16.9, "methods_agree_on_the_sign": "yes"}, "the polarisation that reverses by the layered hexagonal structure, in μC/cm²": {"r²SCAN+rVV10": 2.8, "r²SCAN": 2.8, "PBEsol": 2.9, "LDA": 2.9, "methods_agree_on_the_sign": "yes"}}, "r²SCAN+rVV10_structure_at_the_top_by_the_layered_hexagonal_structure": {"cell_A": [[9.709, 0.0, 0.0], [0.0, 11.211, 0.0], [0.0, 0.0, 8.336]], "fractional_positions": {"Al": "0.9991 0.9976 0.9692; 0.1688 0.2497 0.9679; 0.0010 0.1675 0.2194; 0.1689 0.4178 0.2152; 0.0029 0.9975 0.4688; 0.1711 0.2476 0.4693; 0.0011 0.1657 0.7182; 0.1703 0.4177 0.7213; 0.9996 0.5009 0.9640; 0.1710 0.7495 0.9616; 0.0001 0.6669 0.2197; 0.1717 0.9167 0.2229; 0.0017 0.5012 0.4731; 0.1730 0.7500 0.4764; 0.0029 0.6684 0.7181; 0.1733 0.9171 0.7151; 0.3374 0.9998 0.9716; 0.4994 0.2512 0.9645; 0.3355 0.1635 0.2233; 0.4963 0.4175 0.2169; 0.4971 0.2516 0.4731; 0.3357 0.1649 0.7148; 0.3383 0.5031 0.9493; 0.4992 0.7524 0.9598; 0.5014 0.9186 0.2194; 0.4952 0.7510 0.4788; 0.4975 0.9184 0.7181; 0.8306 0.2465 0.9657; 0.6624 0.1652 0.2146; 0.6617 0.0006 0.4719; 0.8313 0.2488 0.4720; 0.6622 0.1663 0.7226; 0.8309 0.4157 0.7178; 0.6628 0.4982 0.9580; 0.8306 0.7529 0.9653; 0.8274 0.9200 0.2153; 0.6609 0.4987 0.4798; 0.8323 0.7516 0.4733; 0.6616 0.6647 0.7180; 0.8291 0.9200 0.7224", "Be": "0.3352 0.9979 0.4664; 0.5001 0.4147 0.7251; 0.3359 0.6673 0.7226; 0.6637 0.9982 0.9650", "Si": "0.3345 0.6622 0.2177; 0.3370 0.5026 0.4851; 0.8330 0.4180 0.2194; 0.6662 0.6643 0.2201", "N": "0.9997 0.9985 0.2224; 0.1676 0.2530 0.2243; 0.9995 0.1678 0.4696; 0.1772 0.4233 0.4734; 0.0013 0.9989 0.7218; 0.1667 0.2517 0.7194; 0.0002 0.1673 0.9745; 0.1690 0.4203 0.9687; 0.9926 0.4952 0.2234; 0.1761 0.7437 0.2251; 0.0009 0.6679 0.4692; 0.1745 0.9173 0.4712; 0.9982 0.4995 0.7202; 0.1774 0.7434 0.7199; 0.0000 0.6678 0.9751; 0.1653 0.9133 0.9732; 0.3349 0.9988 0.2094; 0.4995 0.2523 0.2238; 0.3342 0.1596 0.4717; 0.4902 0.4234 0.4591; 0.3347 0.0010 0.7348; 0.4986 0.2604 0.7205; 0.3335 0.1696 0.9728; 0.4991 0.4192 0.9816; 0.3303 0.5064 0.2279; 0.5025 0.7378 0.2245; 0.3353 0.6574 0.4524; 0.4897 0.9154 0.4697; 0.3401 0.5064 0.7127; 0.4922 0.7443 0.7211; 0.3360 0.6660 0.9915; 0.5101 0.9160 0.9743; 0.6655 0.0016 0.2351; 0.8316 0.2608 0.2211; 0.6654 0.1713 0.4727; 0.8324 0.4180 0.4637; 0.6636 0.0007 0.7094; 0.8337 0.2512 0.7230; 0.6652 0.1612 0.9711; 0.8318 0.4175 0.9806; 0.6761 0.5039 0.2248; 0.8229 0.7449 0.2219; 0.6648 0.6658 0.4642; 0.8346 0.9153 0.4723; 0.6613 0.4964 0.7198; 0.8304 0.7474 0.7228; 0.6651 0.6642 0.9810; 0.8262 0.9192 0.9718"}}, "run_times": ["one route's r²SCAN+rVV10 relaxations and elastic bands in our DFT code, with starts and steps from PET-MAD (96 atoms): 557 s on 8 vCPUs (AMD EPYC 9755).", "a search for paths with PET-MAD, and its r²SCAN+rVV10 saddles in our DFT code, 2 runs (96 atoms): 1,829 to 6,720 s each on 16 vCPUs (AMD EPYC 9755, Intel Xeon 6975P-C).", "r²SCAN+rVV10 single points in our DFT code, with a search for lower electronic states and Bader charges (96 atoms): 342 s on 8 vCPUs (AMD EPYC 9755).", "the phases, bands and saddle relaxed again in r²SCAN, in our DFT code, with steps from PET-MAD (96 atoms): 229 s on 8 vCPUs (AMD EPYC 9755).", "r²SCAN single points in our DFT code, with a search for lower electronic states (96 atoms): 88 s on 8 vCPUs (AMD EPYC 9755).", "the phases, bands and saddle relaxed again in PBEsol, in our DFT code, with steps from PET-MAD (96 atoms): 331 s on 8 vCPUs (AMD EPYC 9755).", "PBEsol single points in our DFT code, with a search for lower electronic states (96 atoms): 69 s on 8 vCPUs (AMD EPYC 9755).", "the phases, bands and saddle relaxed again in LDA, in our DFT code, with steps from PET-MAD (96 atoms): 222 s on 8 vCPUs (AMD EPYC 9755).", "LDA single points in our DFT code, with a search for lower electronic states (96 atoms): 47 s on 8 vCPUs (AMD EPYC 9755).", "HSE06 single points in our DFT code, with a search for lower electronic states (96 atoms): 34 s on one H100.", "r²SCAN+rVV10 single points in our DFT code, with a search for lower electronic states and Berry phases (96 atoms): 167 s on 8 vCPUs (AMD EPYC 9755).", "r²SCAN single points in our DFT code, with a search for lower electronic states and Berry phases (96 atoms): 96 s on 8 vCPUs (AMD EPYC 9755).", "PBEsol single points in our DFT code, with a search for lower electronic states and Berry phases (96 atoms): 78 s on 8 vCPUs (AMD EPYC 9755).", "LDA single points in our DFT code, with a search for lower electronic states and Berry phases (96 atoms): 71 s on 8 vCPUs (AMD EPYC 9755)."]}